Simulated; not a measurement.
{"formula": "SmOF", "space_group": "Pnma", "property": "electronic permittivity and Born charges", "method": {"name": "HSE06 perturbation theory, with the ions held, on the structure from r²SCAN", "program": "our DFT code", "known_error": "In our tests of HSE06 on 19 crystals without moments, the electronic permittivity was typically 2% from the measured one, and at worst 35% too low, but no tested crystal had 4f in the core."}, "notes": ["The indices and the reflectance, at normal incidence, hold well below the gap and above the vibrations, and the polarisability is by Clausius and Mossotti's relation. A single permittivity is a mean over directions, and the single index and the reflectance follow from the mean electronic permittivity. The principal indices are listed lowest first, and the birefringence is their spread.", "Tensors have x along a and y in the plane of a and b, and a Born tensor is that of the atom at its site's listed position, with a row for each direction of the field.", "The structure's stability wasn't tested in HSE06.", "The remaining notes are on the crystal's structure and ground state.", "Sm is calculated as trivalent, with its 4f electrons held in the core, so their moment and levels are left out. Its PAW file is pslibrary's, regenerated with an added f projector that was set by agreement with VASP.", "Sm's empty 4f level may really lie below the conduction band, and narrow the gap.", "The gap in r²SCAN is usually too narrow, unless a real 4f level lies inside it."], "values": {"electronic_permittivity": 3.38, "refractive_index": 1.84, "principal_refractive_indices": [1.833, 1.839, 1.842], "birefringence": 0.009, "reflectance_below_the_gap": 0.087, "electronic_polarisability_Å3_per_formula_unit": 4.19, "electronic_permittivity_tensor": [[3.36, 0, 0], [0, 3.38, 0], [0, 0, 3.39]], "born_charges_e": [{"site": "Sm", "mean": 3.77, "tensor": [[3.75, 0, 0.34], [0, 3.78, 0], [0.32, 0, 3.79]]}, {"site": "O", "mean": -2.35, "tensor": [[-2.24, 0, -0.21], [0, -2.39, 0], [-0.09, 0, -2.42]]}, {"site": "F", "mean": -1.42, "tensor": [[-1.5, 0, 0.14], [0, -1.39, 0], [0.05, 0, -1.37]]}]}, "measured": ["Measured on SmOF (phase not stated): refractive index 1.82 (at 589 nm)."], "structure": {"cell": {"a": 6.166, "b": 3.758, "c": 6.846}, "sites": [["Sm", "4c", 0.2232, 0.25, 0.0999], ["O", "4c", 0.35, 0.25, 0.419], ["F", "4c", 0.4783, 0.25, 0.8376]], "relaxed_in": "r²SCAN", "starting_structure": "a calculated one from the Open Quantum Materials Database"}, "ground_state": {"method": "r²SCAN", "program": "our DFT code", "energy_above_hull_meV_per_atom": 35, "magnetic_order_without_4f_moments": "none"}, "notes_on_the_results": {"notes": ["The remaining notes are on the crystal's structure and ground state.", "The crystal lies 35 meV per atom above another structure of this formula, one from the Materials Project in space group R-3m."]}, "run_times": {"this_property": ["Our DFT code, HSE06 single point (12 atoms, 16 k-points): 21 s on 16 vCPUs (Intel Xeon).", "Our DFT code, HSE06 DFPT permittivity and Born charges with their ground state (12 atoms, 16 k-points): 1.8 min on 16 vCPUs (Intel Xeon).", "Together these used 34 vCPU-minutes."]}}